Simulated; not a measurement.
{"formula": "Y3Au2", "space_group": "P4/mbm", "property": "orbital make-up of the electronic states", "method": {"name": "r²SCAN, with Löwdin's projections of the states", "program": "our DFT code", "known_error": "In our tests on 61 crystals, our DFT code and VASP agreed within 0.05 eV on a centre and 1 point on a share nine times in ten, but another choice of orbitals often changes a share by 10 to 60% of itself, and typically moves a centre by 0.1 eV, or by 0.3 for an early metal's d and 0.7 for a metal's p."}, "notes": ["Our DFT code projects the states on free atoms' orbitals, made orthogonal by Löwdin's method, and our own script averages over energy, so counts and shares are approximate.", "A shell's centre is the mean energy of the middle 80% of its filled states, over all its element's atoms, and its marks are the means around their 10% and 90% points. Its count includes its share of the bonds, so a formally empty shell has one too.", "Energies are from the Fermi level, and states are counted down to −12 eV, or −17 for Y 4d. A shell may have gaps between its marks, so its centre is a mean and needn't be a level. Weight in a distant band can pull a mark far out, and the centre too.", "Densities of states are of both spins, and are converged to about 5%, except beside narrow peaks and in dips. Those at the Fermi level are averaged over about 0.1 eV, so beside a steep edge they take in its tail.", "The rest of the states lies in shells that aren't named, such as most elements' outer s, or in no orbital, as between the atoms. Most metals' empty p shells aren't projected on, so their neighbours' counts and shares take in part of that weight.", "The d shell of Y is wide enough to take in part of the neighbours' states, so its weight in the filled states and at the Fermi level can be too high.", "These states are calculated without spin–orbit coupling, which would split Au 5d."], "values": {"filled_shells": {"Y 4d": {"electrons_per_atom": 2.1, "centre_eV": -1.85, "lower_mark_eV": -5.4, "upper_mark_eV": -0.1}, "Au 5d": {"electrons_per_atom": 9.5, "centre_eV": -5.1, "lower_mark_eV": -5.6, "upper_mark_eV": -4.4}}, "states_at_the_fermi_level_per_eV_per_atom": 1.25, "mean_states_per_eV_per_atom_in_ranges_from_the_fermi_level": {"−1.5 to 0 eV": 0.66, "−0.3 to 0 eV": 1.18, "0 to 0.3 eV": 1.21, "0 to 1.5 eV": 1.09}, "shares_at_the_fermi_level_percent": {"Y 4d": 77, "Au 5d": 2, "the rest": 20}, "states_at_the_fermi_level_per_eV_per_atom_of_its_element": {"Y 4d": 1.61, "Au 5d": 0.077}}, "structure": {"cell": {"a": 8.122, "c": 3.829}, "sites": [["Y", "2a", 0, 0, 0], ["Y", "4h", 0.1613, 0.6613, 0.5], ["Au", "4g", 0.3656, 0.8656, 0]], "relaxed_in": "r²SCAN", "starting_structure": "a measured one from the Crystallography Open Database"}, "ground_state": {"method": "r²SCAN", "program": "our DFT code", "energy_above_hull_meV_per_atom": 48, "magnetic_order": "none"}, "notes_on_the_results": {"notes": ["Within 1.5 eV of the Fermi level the density of states, per eV and atom and averaged over about 0.1 eV, is highest (1.59) at +1.20 eV. Within 1.5 eV of the Fermi level it is lowest (0.21) at −1.35 eV."]}, "run_times": {"this_property": ["Our DFT code, r²SCAN single point with density of states (10 atoms, 225 k-points, 1,088-point k-mesh for the density of states): 17 s on 16 vCPUs (Intel Xeon)."]}}